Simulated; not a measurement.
{"formula": "Au4Sn3Bi", "space_group": "Cmmm", "property": "relaxed structure and formation energy", "method": {"name": "r²SCAN", "program": "our DFT code", "known_error": "On alloys and other crystals with few anions or none in our tests, it missed measured formation enthalpies by 0.05 eV per atom and volumes by 1.5% on average. Its competing phases and elements may have used any of our builds. Put on one zero, their energies agreed within 0.13 meV per atom in nine of ten, but about one magnetic run in fifty ended in another state."}, "notes": ["A learned potential took the relaxation's first steps, and DFT finished it. No distortion of lower symmetry was looked for, except any that an order of spins or orbitals brings, so the crystal may be unstable against one.", "The values with spin–orbit coupling rest on a further run, with no atom moved. All the others leave it out. In our tests on six compounds, our DFT code and VASP differed by 0.01 eV per atom on average in the coupling's effect on the formation energy.", "The hull is built from a list of measured and predicted phases of these elements, in the same method. Most of those were relaxed by a learned potential and then loosely by DFT, which in a few left the potential's cell as it was.", "In our tests the cohesive energies of 22 transition metals missed by 0.4 eV per atom on average, and a compound carries its elements' errors in proportion.", "Without spin–orbit coupling, which lowers free atoms of Tl, Pb, Bi and Po, the cohesive energy is too high.", "The states at the Fermi level are averaged over about 0.1 eV.", "A label such as Au1 counts that element's sites, in the structure's order.", "The formation energy is relative to fcc Au, grey Sn and rhombohedral Bi.", "Our list of phases has no other structure of this formula, so none was compared.", "r²SCAN puts grey tin, the reference for Sn, about 0.1 eV per atom too far below white tin, the metal (against the real difference in Mehl et al., arXiv:2010.07168). So a metal's formation energy can be about 0.1 eV too high for each Sn atom, as our fit to measured intermetallics also finds, with a wide scatter. That changes its energy above the hull only where elemental Sn is a competing phase."], "structure": {"cell": {"a": 8.017, "b": 11.482, "c": 4.109}, "sites": [["Au", "4g", 0.2625, 0, 0], ["Au", "4j", 0, 0.256, 0.5], ["Sn", "2c", 0.5, 0, 0.5], ["Sn", "4e", 0.25, 0.25, 0], ["Bi", "2d", 0, 0, 0.5]], "relaxed_in": "r²SCAN", "before_relaxation": {"source": "a calculated one from the Alexandria database", "space_group": "Cmmm", "cell": {"a": 8.226, "b": 11.569, "c": 4.1}, "sites": [["Au", "4g", 0.2606, 0, 0], ["Au", "4j", 0, 0.2558, 0.5], ["Sn", "2c", 0.5, 0, 0.5], ["Sn", "4e", 0.25, 0.25, 0], ["Bi", "2d", 0, 0, 0.5]]}}, "values": {"formation_energy_eV_per_atom": -0.058, "energy_above_hull_meV_per_atom": 44, "cohesive_energy_eV_per_atom": 3.28, "band_gap_eV": 0.0, "states_at_fermi_level_per_eV_per_atom": 0.44, "unenhanced_sommerfeld_coefficient_mJ_per_K2_per_mol_of_atoms": 1.04, "density_g_per_cm3": 11.88, "volume_Å3_per_atom": 23.64, "magnetic_order": "none", "formation_energy_with_spin_orbit_eV_per_atom": -0.04, "band_gap_with_spin_orbit_eV": 0.0, "states_at_fermi_level_with_spin_orbit_per_eV_per_atom": 0.45, "dimensions_of_bonding": 3, "is_polar": false, "nearest_neighbours_Å": {"Au–Sn": 2.8, "Au–Bi": 2.94}, "neighbours": {"Au1": "4 Sn (2 at 2.80 and 2 at 2.87 Å) and 2 Bi at 2.94 Å", "Au2": "5 Sn (1 at 2.80 and 4 at 2.87 Å) and 1 Bi at 2.94 Å", "Sn1": "6 Au at 2.80 Å [octahedron, angles 86 to 94°]", "Sn2": "6 Au at 2.87 Å [octahedron]", "Bi": "6 Au at 2.94 Å [octahedron]"}, "shortest_distances_of_other_pairs_Å": {"Au–Au": 3.81}, "lowest_mixture_of_other_formulas": [{"formula": "AuSn", "space_group": "P6_3/mmc", "share_of_atoms": 0.5, "formation_energy_eV_per_atom": -0.13, "structure_is_from": "the Materials Project"}, {"formula": "Au2SnBi", "space_group": "Pmmn", "share_of_atoms": 0.5, "formation_energy_eV_per_atom": -0.075, "structure_is_from": "Alexandria"}], "energy_above_that_mixture_meV_per_atom": 44}, "notes_on_the_results": {"notes": ["No lower state came from starting with parallel spins."]}, "run_times": {"relaxation_and_ground_state": ["The learned potential PET-MAD, first guess at the structure, which DFT may not use (8 atoms): 14 s on 4 vCPUs (AMD EPYC).", "Our DFT code, r²SCAN single point, 5 runs (8 atoms): from 12 s (54 k-points, spin-polarised) to 23 s (432 k-points) on 4 vCPUs (AMD EPYC), summing to 85 s.", "Our DFT code, r²SCAN relaxation, 2 runs (8 atoms): 15 s (224 k-points, 9 steps) and 32 s (432 k-points, 11 steps) on 16 vCPUs (AMD EPYC).", "Our DFT code, r²SCAN single point with band energies (8 atoms, 240 k-points, bands at 185 k-points): 14 s on 16 vCPUs (AMD EPYC).", "Our DFT code, r²SCAN single point with density of states (8 atoms, 96 k-points, 768-point k-mesh for the density of states): 23 s on 4 vCPUs (AMD EPYC).", "Our DFT code, r²SCAN+SOC single point with density of states (8 atoms, 96 k-points, 768-point k-mesh for the density of states): 27 s on 16 vCPUs (AMD EPYC).", "Together these used 32 vCPU-minutes."]}}